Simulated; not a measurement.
{"solid": "Hf2Al", "about": "A crystal that was calculated as a possible film or rival in conductors' atomic layer deposition. It may be unstable, or no solid at these temperatures. It was relaxed from a database's structure, with no shaking. No other forms were searched, so this needn't be the lowest or the usual one.", "method": "Plane-wave PAW DFT, with no Hubbard U or spin–orbit coupling. rev-vdW-DF2 made the structures, and the other functionals are single points on those. Each energy had a search for lower electronic states, and is extrapolated to no smearing. optB88-vdW is close kin to rev-vdW-DF2, so their agreement shows little, and RPBE has no dispersion, which leaves layered and molecular crystals strained or unbound. Every functional's thermal terms come from rev-vdW-DF2's harmonic phonons (by phonopy), at a fixed volume, with no electronic, magnetic or configurational entropy. Melting, sublimation and other changes of phase are ignored.", "lab_check": "Against 26 measured enthalpies of formation of silicides and aluminides, the mean absolute error was 0.032 eV an atom (5.9% of the mean size) in rev-vdW-DF2, 0.046 (8.6%) in r²SCAN+rVV10, 0.049 (9.1%) in optB88-vdW and 0.026 (4.8%) in RPBE. In rev-vdW-DF2, 226 differences between them of over 0.1 eV an atom (0.29 on average) were 15% off, and 100% had the right sign. So rev-vdW-DF2 met our pass mark (0.07 eV an atom and 15%, with differences under 50% off and 85% right in sign). Other solids weren't checked.", "formation_in_eV_an_atom": {"from": "solid Hf and solid Al", "static_energy": {"rev-vdW-DF2": -0.257, "r²SCAN+rVV10": -0.309, "optB88-vdW": -0.258, "RPBE": -0.271}, "agreement_on_that": "The methods agree on the sign, and range over 0.05 eV an atom, or 19% of their mean.", "enthalpy_at_298_K": {"rev-vdW-DF2": -0.255, "r²SCAN+rVV10": -0.307, "optB88-vdW": -0.256, "RPBE": -0.269}, "free_energy_at_200_°C": {"rev-vdW-DF2": -0.243, "r²SCAN+rVV10": -0.295, "optB88-vdW": -0.244, "RPBE": -0.257}, "free_energy_at_300_°C": {"rev-vdW-DF2": -0.24, "r²SCAN+rVV10": -0.293, "optB88-vdW": -0.241, "RPBE": -0.254}, "free_energy_at_400_°C": {"rev-vdW-DF2": -0.237, "r²SCAN+rVV10": -0.29, "optB88-vdW": -0.239, "RPBE": -0.251}}, "in_rev-vdW-DF2": {"space_group": "I4/mcm (140)", "volume_in_Å³_an_atom": 20.1, "shortest_distances_in_Å": {"Al–Al": 2.603, "Al–Hf": 2.897, "Hf–Hf": 2.908}, "structure": {"cell": {"a_Å": 5.471, "b_Å": 5.471, "c_Å": 5.471, "alpha": 103.083, "beta": 103.083, "gamma": 123.179}, "fractional_positions": "Hf 0.8489 0.3489 0.1979; Hf 0.6511 0.8489 0.5000; Hf 0.1511 0.6511 0.8021; Hf 0.3489 0.1511 0.5000; Al 0.2500 0.2500 0.0000; Al 0.7500 0.7500 0.0000"}, "phonons": {"atoms_in_the_supercell": 24, "highest_in_cm⁻¹_with_no_LO–TO_splitting": 421, "zero_point_energy_in_eV_an_atom": 0.031, "entropy_at_298_K_in_J/K_a_mole_of_formula_units": 108.8}}, "run_times": ["rev-vdW-DF2 relaxation of a crystal (6 atoms): 20 s on 16 vCPUs (AMD EPYC).", "rev-vdW-DF2 single point, with a search for lower electronic states (6 atoms): 29 s on 16 vCPUs (AMD EPYC).", "r²SCAN+rVV10 single point, with a search for lower electronic states (6 atoms): 37 s on 16 vCPUs (AMD EPYC).", "optB88-vdW single point, with a search for lower electronic states (6 atoms): 24 s on 16 vCPUs (AMD EPYC).", "RPBE single point, with a search for lower electronic states (6 atoms): 26 s on 16 vCPUs (AMD EPYC).", "rev-vdW-DF2 forces for phonopy's finite displacements, in the DFT code (24 atoms): 43 s on 16 vCPUs (Intel Xeon)."]}